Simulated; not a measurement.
{"formula": "MnSeO4", "space_group": "Cmcm", "property": "a calculation that gave no result", "of": {"calculation": "a core-hole calculation", "settings": {"element": "Mn", "functional": "r2scan+u"}}, "method": {"name": "a core-hole calculation in r²SCAN+U, for the crystal as relaxed in r²SCAN+U (U = 1.7 eV on Mn)", "program": "dft"}, "notes": ["The remaining notes are on the crystal's structure and ground state.", "In our tests on oxides of divalent Mn or Ni, the gap in r²SCAN with a U was mostly too narrow, by up to 1.8 eV.", "r²SCAN+U can choose the wrong magnetic order, or give one to a crystal that really has none."], "structure": {"cell": {"a": 5.565, "b": 8.361, "c": 6.816}, "sites": [["Mn", "4a", 0, 0, 0], ["Se", "4c", 0, 0.3539, 0.25], ["O", "8f", 0, 0.2485, 0.0489], ["O", "8g", 0.2436, 0.4706, 0.25]], "relaxed_in": "r²SCAN+U (U = 1.7 eV on Mn)", "starting_structure": "a calculated one from the Materials Project"}, "ground_state": {"method": "r²SCAN+U", "program": "dft", "energy_above_hull_meV_per_atom": 60, "magnetic_order": "antiferromagnetic"}, "notes_on_the_results": {"notes": ["The electrons did not reach self-consistency."]}, "run_times": {"this_calculation": ["r²SCAN+U single point (12 atoms, 36 k-points, spin-polarised): 10 s on 4 vCPUs (AMD EPYC).", "PBEsol+U DFPT permittivity and Born charges with their ground state (12 atoms, 144 k-points, further k-points of its own for the field's response, spin-polarised): 41 s on 16 vCPUs (AMD EPYC).", "pydefect, image-charge correction: 1 s on 4 vCPUs (AMD EPYC).", "r²SCAN+U ΔSCF core-level binding energy from a ground state and a core-hole run, with its SCF unconverged (48 atoms, 9 k-points, spin-polarised): 2.2 min on 16 vCPUs (AMD EPYC).", "Together these used 46 vCPU-minutes."]}}